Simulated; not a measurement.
{"formula": "YBiNi2O6", "space_group": "R3", "property": "Bader charges", "method": {"name": "r²SCAN+U (U = 2.4 eV on Ni), with Bader's analysis of the density", "program": "our DFT code", "known_error": "In our tests on over 100 crystals, our DFT code's and VASP's mean charges of an element differed by 0.01 e in the median, and by about 0.3 e at most, in perchlorates, where our DFT code's match a calculation with all the electrons."}, "notes": ["Sites are numbered by element in the order of the structure's list, and are given only where an element's atoms differ by 0.05 e or more.", "A Bader charge is not an oxidation state: in a salt it's usually smaller, and in an alloy it also counts how the atoms share the space.", "Our own script averages the atoms' charges, and gives any maximum of the density on a bond between two like atoms of a non-metal or metalloid to those atoms.", "The values leave out spin–orbit coupling.", "The remaining notes are on the crystal's structure and ground state.", "In our tests on oxides of divalent Mn or Ni, the gap in r²SCAN with a U was mostly too narrow, by up to 1.8 eV.", "r²SCAN+U can choose the wrong magnetic order, or give one to a crystal that really has none."], "values": {"mean_charges_e": {"Y": 2.27, "Bi": 2.54, "Ni": 1.31, "O": -1.24}, "charges_of_unlike_sites_e": {"O1": -1.21, "O2": -1.26}, "mean_basin_volumes_Å3": {"Y": 12.5, "Bi": 13.2, "Ni": 9.0, "O": 12.7}}, "structure": {"cell": {"a": 5.374, "c": 14.348}, "sites": [["Y", "3a", 0, 0, 0], ["Bi", "3a", 0, 0, 0.4895], ["Ni", "3a", 0, 0, 0.2853], ["Ni", "3a", 0, 0, 0.7881], ["O", "9b", 0.0151, 0.3148, 0.8824], ["O", "9b", 0.0247, 0.6285, 0.0532]], "relaxed_in": "r²SCAN+U (U = 2.4 eV on Ni)", "starting_structure": "a calculated one from the Alexandria database"}, "ground_state": {"method": "r²SCAN+U", "program": "our DFT code", "energy_above_hull_meV_per_atom": 28, "magnetic_order": "ferrimagnetic"}, "notes_on_the_results": {"notes": ["The remaining notes are on the crystal's structure and ground state.", "Its opposed Ni moments are equal, as in an antiferromagnet, and it counts as ferrimagnetic only because no symmetry relates their sites."]}, "run_times": {"this_property": ["Our DFT code, r²SCAN+U single point with Bader charges (10 atoms, 7×7×7 k-mesh, spin-polarised): 72 s on 4 vCPUs (AMD EPYC)."]}}